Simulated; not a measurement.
{"formula": "Al2GeSe", "space_group": "I-42d", "property": "Seebeck coefficient against doping and temperature", "of": {"carriers": "holes"}, "method": {"name": "Boltzmann equation at a constant relaxation time, on r²SCAN's bands with spin–orbit coupling", "program": "The DFT code and BoltzTraP2 26.3.1"}, "notes": ["BoltzTraP2 interpolated the bands from 307 k-points that symmetry leaves distinct, and misses further points near the edges by about 2 meV.", "Each mass is that of one parabolic band with as many holes and the same conductivity or Seebeck coefficient.", "The values without an axis are for grains of all orientations side by side.", "While one sign of carrier conducts, the coefficient depends on how the relaxation time changes with energy, and not on its length. The second set of values has scattering in proportion to the density of states, which in doped crystals missed measurements by more, nearly always falling short, and sometimes had the wrong sign.", "Doping only moves the Fermi level in the static crystal's bands, which is crude at 10²¹ per cm³. Phonon drag and polarons are left out, and whether the crystal can be so doped or so heated isn't calculated.", "The remaining notes are on the crystal's structure and ground state.", "The gap in r²SCAN is typically 20 to 30% too narrow, by our tests."], "caution": "Some of these results are doubtful; see the notes after them.", "structure": {"cell": {"a": 5.723, "c": 11.576}, "sites": [["Al", "8d", 0.2317, 0.25, 0.125], ["Ge", "4a", 0, 0, 0], ["Se", "4b", 0, 0, 0.5]], "relaxed_in": "r²SCAN", "starting_structure": "a calculated one from the Alexandria database"}, "values": {"net_doping_per_cm3": [1e+18, 1e+19, 1e+20, 1e+21], "seebeck_coefficient_microvolt_per_K": {"300 K": [622, 425, 236, 81], "600 K": [715, 517, 321, 139], "900 K": [762, 565, 367, 177]}, "seebeck_coefficient_with_scattering_by_density_of_states_microvolt_per_K": {"300 K": [530, 334, 160, 44], "600 K": [646, 448, 255, 89], "900 K": [700, 507, 311, 129]}, "seebeck_coefficient_by_axis_microvolt_per_K": {"a": {"300 K": [618, 420, 230, 73], "600 K": [706, 507, 311, 129], "900 K": [753, 555, 358, 168]}, "c": {"300 K": [636, 439, 251, 100], "600 K": [738, 540, 344, 159], "900 K": [783, 585, 387, 194]}}, "conductivity_over_relaxation_time_1e18_per_ohm_m_s": {"300 K": [0.045, 0.45, 4.3, 35], "600 K": [0.036, 0.36, 3.5, 31], "900 K": [0.03, 0.29, 2.9, 26]}, "conductivity_over_relaxation_time_by_axis_1e18_per_ohm_m_s": {"a": {"300 K": [0.05, 0.5, 4.9, 37], "600 K": [0.038, 0.38, 3.7, 31], "900 K": [0.03, 0.3, 2.9, 25]}, "c": {"300 K": [0.034, 0.34, 3.3, 32], "600 K": [0.032, 0.32, 3.2, 30], "900 K": [0.029, 0.29, 2.9, 27]}}, "undoped_seebeck_coefficient_microvolt_per_K": {"900 K": -299}, "undoped_seebeck_coefficient_with_scattering_by_density_of_states_microvolt_per_K": {"900 K": -798}, "undoped_seebeck_coefficient_by_axis_microvolt_per_K": {"a": {"900 K": -306}, "c": {"900 K": -284}}, "undoped_conductivity_over_relaxation_time_1e18_per_ohm_m_s": {"900 K": 0.0012}, "undoped_conductivity_over_relaxation_time_by_axis_1e18_per_ohm_m_s": {"a": {"900 K": 0.0012}, "c": {"900 K": 0.0011}}, "undoped_carriers_of_each_sign_per_cm3": {"900 K": 1.3e+16}, "fermi_level_below_the_valence_band_top_eV": {"300 K": [-0.11, -0.05, 0.01, 0.12], "600 K": [-0.3, -0.18, -0.06, 0.09], "900 K": [-0.51, -0.33, -0.15, 0.06]}, "conductivity_mass_in_electron_masses": {"300 K": [0.63, 0.63, 0.65, 0.8], "600 K": [0.78, 0.78, 0.8, 0.92], "900 K": [0.96, 0.96, 0.97, 1.1]}, "seebeck_mass_in_electron_masses": {"300 K": [2.7, 2.7, 2.8, 2.8], "600 K": [2.8, 2.8, 2.8, 2.7], "900 K": [2.7, 2.7, 2.7, 2.6]}, "highest_power_factor_over_relaxation_time_1e10_W_per_m_K2_s": {"300 K": 30, "600 K": 61, "900 K": 82}, "doping_at_that_power_factor_per_cm3": {"300 K": 3e+20, "600 K": 7e+20, "900 K": 1e+21}, "seebeck_coefficient_at_that_power_factor_microvolt_per_K": {"300 K": 149, "600 K": 167, "900 K": 177}, "gap_of_these_bands_eV": 1.53}, "ground_state": {"method": "r²SCAN", "program": "dft", "energy_above_hull_meV_per_atom": 13, "magnetic_order": "none"}, "notes_on_the_results": {"notes": ["The bands have a gap of 1.53 eV, against a gap of 1.54 eV without spin–orbit coupling.", "Within 0.3 eV of their top, the valence bands have maxima at a point near k = (0.31, 0.31, 0) (4 valleys), at Γ (one valley, 0.03 eV lower), at Γ (one valley, 0.05 eV lower), at the zone-boundary point k = (0.5, 0.5, 0) (2 valleys, with one spin, 0.16 eV lower) and further off at other points. Here k is in the reciprocal axes of the conventional cell. Valleys with a barrier of under 15 meV between them count as one. Where the coupling parts the spins, a valley that is named for a point may lie beside it.", "The undoped values hang on the gap, and the coefficient above all on the assumption that electrons and holes have the same relaxation time. At 900 K they hold only for a perfect crystal, since a real one's defects can outnumber so few carriers. At 900 K the coefficient can be tens of μV/K off, since the sums count no state over 18 kT from the Fermi level. At 300 and 600 K the gap is too wide for the sums to give them.", "The highest power factor is sought among the dopings of 10¹⁷ to 10²¹ per cm³ that give the coefficient the carriers' own sign, and leave the Fermi level within 0.5 eV of the gap. At 900 K it is still rising at one of those limits."], "on_the_method": {"known_error": "In our only tests with gaps over 1 eV in r²SCAN, on three oxides and TiCoSb, whose gaps reach 2.2 eV, it fell short of all 14 measured coefficients, typically by a third."}}, "run_times": {"this_property": ["r²SCAN+SOC single point with band energies, 4 runs (8 atoms, 75 k-points): from 8 s (bands at 27 k-points) to 40 s (bands at 172 k-points) on 16 vCPUs (AMD EPYC), summing to 82 s.", "BoltzTraP2, band interpolation and Boltzmann transport (8 atoms, 18 bands, 307 irreducible k-points): 12 s on 4 vCPUs (AMD EPYC).", "BoltzTraP2, band interpolation and search for valleys (8 atoms, 18 bands, 307 irreducible k-points): 12 s on 4 vCPUs (AMD EPYC).", "Together these used 23 vCPU-minutes."]}}